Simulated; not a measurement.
{"formula": "Mn4Pd5Zn", "space_group": "P4/mmm", "property": "altermagnetism and spin splitting", "method": {"name": "r²SCAN", "program": "dft", "known_error": "Its classing of a given order agreed with a second analysis for all 137 antiferromagnets in our tests, so it is as sure as the calculated order and structure."}, "notes": ["The remaining notes are on the crystal's structure and ground state.", "r²SCAN can give a metal moments that are too large, or that the real one lacks, and can choose the wrong order.", "r²SCAN's large moments on Mn made several metals' volumes over 5% too large in our tests."], "caution": "The crystal's structure or ground state is in some doubt; see the notes after the results.", "values": {"is_altermagnet": false, "largest_spin_moment_within_a_sphere_μB": 4.13}, "structure": {"cell": {"a": 2.858, "c": 17.805}, "sites": [["Mn", "2g", 0, 0, 0.1014], ["Mn", "2g", 0, 0, 0.3043], ["Pd", "1c", 0.5, 0.5, 0], ["Pd", "2h", 0.5, 0.5, 0.2025], ["Pd", "2h", 0.5, 0.5, 0.4051], ["Zn", "1b", 0, 0, 0.5]], "relaxed_in": "r²SCAN", "starting_structure": "a calculated one from the Alexandria database"}, "ground_state": {"method": "r²SCAN", "program": "dft", "energy_above_hull_meV_per_atom": 0, "magnetic_order": "antiferromagnetic"}, "notes_on_the_results": {"notes": ["In the calculated order, spins are opposed in all of the Mn1–Mn1 pairs at 2.86 Å and in all of the Mn2–Mn2 pairs at 2.86 Å. An element's sites are numbered as they come in the structure. The real crystal's pattern can be another.", "It isn't an altermagnet, since a translation takes one spin's atoms to the other's, which makes the two spins' bands the same at every k-point. None of the orders that were searched is one.", "The remaining notes are on the crystal's structure and ground state.", "The crystal's relaxation moved far from the starting structure."]}}